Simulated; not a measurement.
{"formula": "MgHfIrPt", "space_group": "F-43m", "property": "orbital make-up of the electronic states", "method": {"name": "r²SCAN, with Löwdin's projections of the states", "program": "our DFT code", "known_error": "In our tests on 61 crystals, our DFT code and VASP agreed within 0.05 eV on a centre and 1 point on a share nine times in ten, but another choice of orbitals often changes a share by 10 to 60% of itself, and typically moves a centre by 0.1 eV, or by 0.3 for an early metal's d and 0.7 for a metal's p."}, "notes": ["Our DFT code projects the states on free atoms' orbitals, made orthogonal by Löwdin's method, and our own script averages over energy, so counts and shares are approximate.", "A shell's centre is the mean energy of the middle 80% of its filled states, over all its element's atoms, and its marks are the means around their 10% and 90% points. Its count includes its share of the bonds, so a formally empty shell has one too.", "Energies are from the Fermi level, and states are counted down to −12 eV, or −17 for Hf 5d. A shell may have gaps between its marks, so its centre is a mean and needn't be a level. Weight in a distant band can pull a mark far out, and the centre too.", "Densities of states are of both spins, and are converged to about 5%, except beside narrow peaks and in dips. Those at the Fermi level are averaged over about 0.1 eV, so beside a steep edge they take in its tail.", "The rest of the states lies in shells that aren't named, such as most elements' outer s, or in no orbital, as between the atoms. Most metals' empty p shells aren't projected on, so their neighbours' counts and shares take in part of that weight.", "These states are calculated without spin–orbit coupling, which would split Hf 5d, Ir 5d and Pt 5d."], "structure": {"cell": {"a": 6.417}, "sites": [["Mg", "4a", 0, 0, 0], ["Hf", "4b", 0.5, 0.5, 0.5], ["Ir", "4c", 0.25, 0.25, 0.25], ["Pt", "4d", 0.75, 0.75, 0.75]], "relaxed_in": "r²SCAN", "starting_structure": "a calculated one from the Alexandria database"}, "values": {"filled_shells": {"Hf 5d": {"electrons_per_atom": 3.1, "centre_eV": -3.61, "lower_mark_eV": -5.8, "upper_mark_eV": -0.9}, "Ir 5d": {"electrons_per_atom": 8.2, "centre_eV": -3.06, "lower_mark_eV": -5.0, "upper_mark_eV": -1.7}, "Pt 5d": {"electrons_per_atom": 9.0, "centre_eV": -4.13, "lower_mark_eV": -5.4, "upper_mark_eV": -2.2}}, "states_at_the_fermi_level_per_eV_per_atom": 0.44, "mean_states_per_eV_per_atom_in_ranges_from_the_fermi_level": {"−1.5 to 0 eV": 0.35, "−0.3 to 0 eV": 0.61, "0 to 0.3 eV": 0.48, "0 to 1.5 eV": 0.51}, "shares_at_the_fermi_level_percent": {"Ir 5d": 28, "Hf 5d": 25, "Pt 5d": 20, "the rest": 27}, "states_at_the_fermi_level_per_eV_per_atom_of_its_element": {"Hf 5d": 0.43, "Ir 5d": 0.49, "Pt 5d": 0.35}}, "ground_state": {"method": "r²SCAN", "program": "our DFT code", "energy_above_hull_meV_per_atom": 47, "magnetic_order": "none"}, "notes_on_the_results": {"notes": ["Within 1.5 eV of the Fermi level the density of states, per eV and atom and averaged over about 0.1 eV, is highest (0.70) at −0.25 eV. Within 1.5 eV of the Fermi level it is lowest (0.10) at −0.60 eV."]}, "run_times": {"this_property": ["Our DFT code, r²SCAN single point with density of states (4 atoms, 10×10×10 k-mesh, 18×18×18 k-mesh for the density of states): 26 s on 4 vCPUs (Intel Xeon)."]}}